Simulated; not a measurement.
{"formula": "CrMnSb2", "space_group": "P-3m1", "property": "electric field gradients and quadrupole couplings", "method": {"name": "r²SCAN", "program": "dft", "known_error": "In our tests on 74 crystals, none a known magnet or with a U, 83 quadrupole couplings lay typically 10% from the measured ones, but small ones can be far off, and in four salts with nearly degenerate d orbitals Fe's Mössbauer splittings were mostly 1.6 to 3 times too large."}, "notes": ["The gradients are for atoms at rest. Vzz is the tensor's principal value of largest size. A coupling is the size of eQVzz/h, for the isotope's tabulated quadrupole moment Q (Stone, IAEA, INDC(NDS)-0833, 2021).", "Spin–orbit coupling is left out, which can move the gradients at and beside Sb. In our tests it moved some heavy elements' by next to nothing, and Bi's in Bi₂Se₃ by over half.", "The gradients are those of the magnetic state, whose order, uneven filling of the orbitals or slight distortion can give a site a gradient or an asymmetry that the structure's symmetry forbids. Where it makes a site's atoms differ, the largest is given. An NQR line leaves out the hyperfine field of that order, which would split it.", "The remaining notes are on the crystal's structure and ground state.", "r²SCAN puts the magnetic metals Cr, Fe and Co too low in energy beside many of their compounds, so one that has been made can seem unstable, most of all where that element is among its competing phases.", "r²SCAN can give a metal moments that are too large, or that the real one lacks, and can choose the wrong order."], "caution": "Some of these results are doubtful; see the notes after them.", "values": {"sites": {"Cr": {"Vzz_1e21_V_per_m2": -0.88, "asymmetry": 0.0, "isotope": "53Cr", "quadrupole_coupling_size_MHz": 3.2, "highest_NQR_line_MHz": 1.6}, "Mn": {"Vzz_1e21_V_per_m2": -2.28, "asymmetry": 0.0, "isotope": "55Mn", "quadrupole_coupling_size_MHz": 18.2, "highest_NQR_line_MHz": 5.45}, "Sb": {"Vzz_1e21_V_per_m2": 1.45, "asymmetry": 0.0, "Vzz_axis": "along c", "isotope": "121Sb", "quadrupole_coupling_size_MHz": 19.0, "highest_NQR_line_MHz": 5.71}}}, "structure": {"cell": {"a": 4.064, "c": 6.058}, "sites": [["Cr", "1a", 0, 0, 0], ["Mn", "1b", 0, 0, 0.5], ["Sb", "2d", "1/3", "2/3", 0.2463]], "relaxed_in": "r²SCAN", "starting_structure": "a calculated one from the Materials Project"}, "ground_state": {"method": "r²SCAN", "program": "dft", "energy_above_hull_meV_per_atom": 5, "magnetic_order": "ferromagnetic"}, "notes_on_the_results": {"notes": ["By Löwdin's projections, Sb's p orbital along the axis of Vzz holds 1.28 electrons, and the two across it 1.28 each on average. These counts move charge from anions to cations, so they compare only between sites with like neighbours, and to about 0.03 electron. In our tests an imbalance of under 0.2 electron followed the gradient poorly.", "At Cr and Mn, a coarser mesh of k-points may change the gradient by up to a quarter, or by 0.04 × 10²¹ V/m² where it is small."]}, "run_times": {"this_property": ["r²SCAN single point with electric field gradients, 2 runs (4 atoms, spin-polarised): 42 s (5,600 k-points) and 50 s (14,592 k-points) on 16 vCPUs (AMD EPYC).", "r²SCAN single point (4 atoms, 2,816 k-points, spin-polarised): 29 s on 16 vCPUs (AMD EPYC).", "Together these used 32 vCPU-minutes."]}}